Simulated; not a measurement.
{"formula": "Ca(PF6)2", "space_group": "P-4m2", "property": "Pockels effect", "method": {"name": "r²SCAN perturbation theory for χ⁽²⁾, the Raman tensors and the Born charges, and r²SCAN+rVV10 finite displacements for the vibrations at Γ, in a clamped cell at 0 K and at low optical frequency", "program": "The DFT code, with our own scripts for combining those by Veithen, Gonze and Ghosez's formula", "known_error": "In our tests of χ⁽²⁾, from which the electrons' part follows, on 17 crystals with gaps over 1.5 eV in r²SCAN, a main entry was typically 15% from the one measured with infrared light and at worst 3 times it, in NaNO₂, and small entries were far rougher."}, "notes": ["The electrons' response keeps r²SCAN's own gap, which is about 8.9 eV on its k-mesh, though a mesh can miss the band edges. The electrons' part of r doesn't rest on the vibrations, and is given for its own best directions.", "The remaining notes are on the crystal's structure and ground state.", "The gap of a halide in r²SCAN+rVV10 is typically 25 to 35% too narrow, by our tests."], "values": {"largest_r_pm_per_V": null, "largest_n3r_pm_per_V": null, "largest_n3r_over_the_permittivity_along_the_field_pm_per_V": null, "largest_electrons_part_pm_per_V": 0.43, "refractive_indices_for_light_polarised": {"across c": 1.365, "along c": 1.361}}, "structure": {"cell": {"a": 5.118, "c": 7.268}, "sites": [["Ca", "1a", 0, 0, 0], ["P", "2g", 0, 0.5, 0.2537], ["F", "2g", 0, 0.5, 0.0209], ["F", "2g", 0, 0.5, 0.4674], ["F", "8l", 0.2203, 0.2743, 0.2398]], "relaxed_in": "r²SCAN+rVV10", "starting_structure": "a calculated one, made by putting other elements into a structure from the Materials Project or the Crystallography Open Database and relaxing it with the learned potential PET-OMat"}, "ground_state": {"method": "r²SCAN+rVV10", "program": "dft", "energy_above_hull_meV_per_atom": 21, "magnetic_order": "none"}, "notes_on_the_results": {"notes": ["No r is given. A vibration at Γ is imaginary, at 56i cm⁻¹, so in r²SCAN+rVV10 the crystal would distort, unless zero-point motion or heat holds it. The ions' response is given only at a minimum. That vibration's kinetic energy is 98% F. Moving the atoms along the vibration at 56i cm⁻¹ would lower the space group to Pm or C2, or further, depending on how its components are combined."]}, "run_times": {"this_property": ["r²SCAN DFPT Raman tensors and χ⁽²⁾ with their ground state (15 atoms, 3×3×3 k-mesh, 48-point k-mesh for the density and further k-points of its own for the field's response): 15 s on 16 vCPUs (Intel Xeon).", "r²SCAN+rVV10 finite-difference Γ-point phonons with their ground state (15 atoms, 64 k-points): 36 s on 16 vCPUs (AMD EPYC).", "r²SCAN DFPT permittivity and Born charges with their ground state (15 atoms, 64 k-points, further k-points of its own for the field's response): 10 s on 16 vCPUs (AMD EPYC).", "Together these used 16 vCPU-minutes."]}}